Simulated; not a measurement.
{"formula": "Ag2Ga2TeSe3", "space_group": "C2", "property": "point defect", "of": {"defect": "Te on Se's site", "site": ["Se", "4c", 0.251, 0.2306, 0.286]}, "method": {"name": "DD-RSH-CAM supercell at one k-point, with the atoms held where r²SCAN+rVV10 left them after a search in PBEsol, and corrected for its size", "program": "VASP 6.6.1, with our DFT code for the band gap and the permittivities, and pydefect 0.10.1 for the correction", "known_error": "This sort of defect wasn't checked systematically, but donors' levels deeper than 0.1 eV were 0.4 eV from measured ones on average, and anion vacancies' 0.2 eV."}, "notes": ["Charges from +2 to −2 were calculated, in a supercell of 48 atoms whose images lie 11.1 Å apart. There, at one mean-value k-point, away from Γ, VASP relaxed 13 defect structures with PBEsol, and then, with r²SCAN+rVV10, the best at each charge that the defect held. A relaxation stops, often at its first step in the second functional, once it is predicted to gain under 4 meV more in the first or 8 meV in the second, and that gain is counted. One that runs out of steps may have up to 50 meV left. The size correction (after Kumagai and Oba) uses a static permittivity of 10.8 to 11.1 by axis. Of two sites it is on the one that is lowest at a charge of 0, by 0.04 eV in PBEsol. Its other charges were started only there, and on another site its levels may differ.", "An electron that might trap itself beside it wasn't sought. Only the nearest neighbours are listed, so longer bonds may be left out.", "The remaining notes are on the crystal's structure and ground state.", "r²SCAN+rVV10 puts Cu's and Ag's filled d levels too high, so such a compound's gap is typically 0.6 to 1.1 eV too narrow, and can close."], "values": {"host_band_gap_eV": 1.75, "stable_charges": [0], "transition_levels": []}, "structure": {"cell": {"a": 12.629, "b": 6.01, "c": 6.144, "beta": 117.71}, "sites": [["Ag", "4c", 0.1343, 0, 0.8754], ["Ga", "4c", 0.1276, 0.4748, 0.3867], ["Te", "2a", 0, 0.7146, 0], ["Se", "2b", 0, 0.2561, 0.5], ["Se", "4c", 0.251, 0.2306, 0.286]], "relaxed_in": "r²SCAN+rVV10", "starting_structure": "a calculated one from the Materials Project"}, "ground_state": {"method": "r²SCAN+rVV10", "program": "our DFT code", "energy_above_hull_meV_per_atom": 12, "magnetic_order": "none"}, "notes_on_the_results": {"notes": ["VASP then ran DD-RSH-CAM on two of the defect's structures and on the perfect cell, with the atoms held. Those are the states that were stable in r²SCAN or might become so, and the hybrid hasn't tested any other charge. The valence-band top is the perfect cell's highest level, moved by r²SCAN's step from its k-point to the true top, and the gap of 1.8 eV is DD-RSH-CAM's by our DFT code. These values leave out spin–orbit coupling, which narrows the ground state's gap by 0.07 eV. DD-RSH-CAM's share of exact exchange falls from 100% at short range to 12% at long range, which is the inverse of the crystal's electronic permittivity, and is half way between at 0.4 Å.", "The defect is neutral at every Fermi level, with no level found in the gap. No positive state was found to be stable in the gap (though the crossing (+1/0) lies only 0.06 eV inside the valence band). No negative state was found to be stable in the gap.", "Counting from the valence-band top, the study from r²SCAN+rVV10's energies, in HSE06's gap of 1.4 eV, has no level in the gap.", "At a charge of 0, it has 2 Ga at 2.59 Å and 2 Ag at 2.74 Å, where Se had 2 Ga at 2.42 Å and 2 Ag at 2.65 Å."]}, "run_times": {"this_property": ["Our DFT code, r²SCAN DFPT permittivity and Born charges with their ground state (8 atoms, 120 k-points, 7×7×7 k-mesh for the density and further k-points of its own for the field's response): 8.1 min on 4 vCPUs (AMD EPYC).", "Our DFT code, RPA@r²SCAN dielectric matrix at one q-point with its ground state (8 atoms, 4 k-points, 861 empty bands, 150 eV screening cutoff): 16 s on 16 vCPUs (AMD EPYC).", "Our DFT code, DD-RSH-CAM single point (8 atoms, 75 k-points): 1.7 min on 16 vCPUs (AMD EPYC).", "Our DFT code, DD-RSH-CAM's screened stand-in single point with band energies (8 atoms, 75 k-points, bands at 2 k-points): 2.2 min on 16 vCPUs (AMD EPYC).", "Our DFT code, r²SCAN single point, 2 runs (8 atoms): 11 s (48 k-points) and 19 s (200 k-points) on 4 vCPUs.", "Our DFT code, r²SCAN single point with band energies, 3 runs (8 atoms): from 8 s (120 k-points, bands at 5 k-points) to 81 s (120 k-points, bands at 194 k-points) on 4 vCPUs, summing to 1.7 min.", "Our DFT code, HSE06 single point with band energies (8 atoms, 75 k-points, bands at 2 k-points): 1.7 min on 16 vCPUs (AMD EPYC).", "Our DFT code, r²SCAN DFPT Γ-point phonons, permittivity and Born charges with their ground state (8 atoms, 120 k-points, 7×7×7 k-mesh for the density and further k-points of its own for the field's response): 2.9 min on 16 vCPUs (AMD EPYC).", "pydefect, finite-size charge corrections, 13 runs: 2 to 3 s each on 4 vCPUs, summing to 27 s.", "Its runs, timed or not, include those on the perfect crystal, and the semilocal search for the defect's structures."]}}